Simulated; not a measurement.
{"property": "capture of carriers at a defect's level", "host": "Hf₀.₅Zr₀.₅O₂ in hafnia's polar orthorhombic form, with Hf and Zr in alternate (001) planes", "formula": "HfZrO4", "space_group": "Pc", "defect": "W on a site of Hf next to Y on a site of Hf", "symbol": "W_Hf–Y_Hf", "level": "(-1/-2)", "series": ["Capture at the levels of W_Hf–Y_Hf in Hf₀.₅Zr₀.₅O₂ in hafnia's polar orthorhombic form, with Hf and Zr in alternate (001) planes", "Capture at the (-1/-2) level of W_Hf in Hf₀.₅Zr₀.₅O₂ in hafnia's polar orthorhombic form, with Hf and Zr in alternate (001) planes, alone and with a neighbouring defect", "Capture at the (-1/-2) level of Y_Hf in Hf₀.₅Zr₀.₅O₂ in hafnia's polar orthorhombic form, with Hf and Zr in alternate (001) planes, alone and with a neighbouring defect"], "method": "Every value is calculated by DFT, and not measured, in our plane-wave PAW DFT code. Each is under its method's name: the screened hybrid HSE06; DD-r²SCAN, which is r²SCAN with a share of 1/ε∞ = 0.205 of unscreened exact exchange; the middle-range hybrid HISS; or plain r²SCAN, whose gap is too narrow. The cell has 144 sites, on r²SCAN's lattice, with one mean-value k-point and smooth cutoffs centred on 510 eV (HSE06 and HISS) and 540 eV (DD-r²SCAN and r²SCAN). Each charge's start came from a search of many sites, shapes and spins in r²SCAN and HSE06, on an earlier build. HSE06 relaxed those starts. To find two states that a downhill path joins, one charge's structure is then given the other charge and relaxed. Each method relaxed both states at those spins, and followed each along the line through the minima, with closed shells kept unpolarised. Lower electronic states were searched for at both minima's structures, and not at the other points. The points take a looser SCF tolerance than the default, which moved a test's energy by under 0.2 meV. Where the carrier leaves its orbital on the defect, the difference of the two curves is extended as a straight line. Levels have Kumagai and Oba's correction (Phys. Rev. B 89, 195205), and count from that method's own band edges. The ions beyond the cell are added, as a second vibration that a point charge displaces, to the relaxation energies, Huang–Rhys factors, light, barriers and cross-sections. Cross-sections follow Alkauskas, Yan and Van de Walle (Phys. Rev. B 90, 075202), on each method's anharmonic curves. All take HSE06's electron–phonon coupling with the bands within 26 meV of the edge, uncorrected for the cell's charge, and a point charge's Sommerfeld factor at HSE06's harmonic mean mass. That analysis is by our own code. There is no spin–orbit coupling, dispersion term, vibrational entropy or narrowing of the gap by vibrations.", "lab_check": {"result": "This kind missed most of the marks that were set before it was compared with measurements. Only its levels passed. The figures are HSE06's, mostly for Si, Ge and GaN, and no gate oxide or silicon nitride was checked.", "levels": "Passed in HSE06 and DD-r²SCAN, and missed in the other two. 55 of 57 were found, and missed by 0.13 eV on average (10% of the gap), and by up to 0.67. DD-r²SCAN's missed by 0.13, HISS's by 0.18 and r²SCAN's by 0.28. Differences within a host missed by 0.14 eV, which is 90% of their mean size, though those over 0.2 eV had the right sign in 93% of pairs. The only three in oxides (Ga₂O₃ and ZnO) were all about 0.4 eV too shallow (34 to 71% of their depth). HSE06's gaps of GaN and AlN are 8% too narrow, and the other hybrids' 5 to 16% too wide. Oxides' gaps may be further off.", "relaxation_energies": "Missed. 20 were too large by 0.17 eV on average (53% of the measured mean), as an offset and not a factor, and the other hybrids' were larger still. In GaN about 0.07 eV of that comes from how the measured ones are defined. Changes within a host were good to 28%, and those over 0.1 eV had the right sign in 96% of pairs. Ten phonon energies were 37% too low, largely as they leave out the ions beyond the cell.", "light": "Missed. All 16 energies were too low, by 0.45 eV on average (17%; DD-r²SCAN's missed by 12% and HISS's by 11%) and by up to 1.3 in ZnO, though changes over 0.2 eV within a host all had the right sign. Ten widths in GaN were within 11% on average, but their order was unreliable.", "cross_sections": "Missed badly. 30 of 44 got a value. The 16 that release under three times their relaxation energy were off by a median factor of 10, and by up to 10⁵. The other 14 were off by a median factor of about 6,000, and by up to 10¹⁰ or more, nearly all too low, as were all 7 at attractive centres.", "barriers": "Missed. The cross-sections' own had a value for only 11, which missed by 0.02 eV on average, or as much as their size. Of the 16 classical barriers on the curves, 8 were under 0.1 eV, and the rest were 0.12 to 2.3 eV. So a high barrier or a small cross-section here doesn't show that the real capture is slow."}, "known_error": "A random sample, of 69 levels of 25 defects, was repeated in HSE06 in a cell about twice as large, at one k-point. In gaps over 2 eV the levels moved by 0.3% of the gap on average, the relaxation energies by 1.5% of their mean and the barriers by 5% of theirs. In narrower gaps those were 1.3%, 7% and 27%, the last mostly in a few cases. Cross-sections typically moved under twofold, but at worst by over 10⁵ (in Ge). By the later, fuller set of those repeats, about one in nine distances between the minima, and one in seven Huang–Rhys factors, moved by 10% or more. Searching 26 crossings in all coordinates changed their barriers by about 20% of their mean, and lowered 5 by over 0.1 eV. In a small cell, VASP's HSE06 repeated 172 sums of the two relaxation energies to 0.3% of their mean in the wider gaps, and to 0.5% in the narrower. In one more it ended in another electronic state, and was 55% higher. A barrier that rests on an extended curve is rough. Searching 61 defects again, with three times the random moves, found a lower state at 7 of their 183 stable charges (4%).", "definitions": "Q is the mass-weighted distance along the straight line from the higher charge's minimum (x = 0) to the lower's (x = 1). A charge's relaxation energy is its energy at the other's structure above its own minimum. Its phonon energy is from the cell's curvature along Q about that minimum, and its Huang–Rhys factor counts the phonons in its relaxation. A barrier on the curves is the least classical energy at which the two states meet, with the carrier at its band's edge. Tunnelling or a crossing off the line can make a real activation energy far lower, and a repulsive centre's field adds to it. Marcus's is (released − λ)²/4λ, for the mean relaxation energy λ, where the two are within twofold. A capture is inverted if it releases more than the final charge's relaxation energy. Light's energies are vertical ones, between the level and that band's edge. They're given where they lie in the gap and both charges keep the carrier on the defect, and don't show that it glows. A width is at half height, for a Gaussian. It takes one vibration along the line for all those in the cell, and so is narrower than they would give wherever soft and stiff ones both take part. A cross-section is for direct capture by many phonons alone, into one final structure, and is the coefficient over √(3kT/m), with the density-of-states mass. It leaves out capture through excited or hydrogen-like states, other vibrations, Auger capture and light, so a real one can be far larger. The carrier is taken to be in its band, though many oxides trap holes by themselves. A host's atom between the sites, with an empty site beside it, has sometimes just swung aside by about 1 Å, with its bonds whole. A small v is a vacancy.", "notes_with_values_in_HSE06_unless_they_name_another_method": ["In this host HSE06 traps a hole with no defect, about 0.35 eV from its band's edge. So a defect binds one only by as much as its level is deeper than that.", "Some of these results are doubtful; see the notes after them."], "band_gap_eV": {"HSE06": 5.62, "DD-r²SCAN": 6.33, "HISS": 6.49, "r²SCAN": 4.47}, "level_above_valence_band_eV": {"HSE06": 4.83, "DD-r²SCAN": 5.17, "HISS": 5.46, "r²SCAN": 4.11}, "distance_between_the_minima_u½Å": {"HSE06": 4.63, "DD-r²SCAN": 4.53, "HISS": 4.36, "r²SCAN": 4.71}, "longest_move_of_an_atom_Å": {"HSE06": 0.35, "DD-r²SCAN": 0.34, "HISS": 0.33, "r²SCAN": 0.36}, "part_of_each_relaxation_energy_from_ions_beyond_the_cell_eV": 0.29, "states": [{"charge": -1, "net_spin_μB": 2, "structure_in_HSE06": "One Y lies on a 7-fold site of Hf, with 7 O at 2.16 to 2.35 Å. One W lies on a 7-fold site of Hf, with 7 O at 2.03 to 2.29 Å. Those two atoms are 3.50 Å apart.", "relaxation_energy_eV": {"HSE06": 1.32, "DD-r²SCAN": 1.36, "HISS": 1.4, "r²SCAN": 1.25}, "phonon_energy_meV": {"HSE06": 25, "DD-r²SCAN": 26, "HISS": 27, "r²SCAN": 24}, "Huang_Rhys_factor": {"HSE06": 44.0, "DD-r²SCAN": 45.0, "HISS": 45.0, "r²SCAN": 43.0}}, {"charge": -2, "net_spin_μB": 3, "structure_in_HSE06": "One Y lies on a 7-fold site of Hf, with 7 O at 2.16 to 2.37 Å. One W lies 0.33 Å from a 7-fold site of Hf, with 6 O at 2.07 to 2.18 Å. Those two atoms are 3.42 Å apart.", "relaxation_is_a_rough_one_from_an_extended_curve_in": "HSE06, DD-r²SCAN and r²SCAN", "relaxation_energy_eV": {"HSE06": 1.32, "DD-r²SCAN": 1.4, "HISS": 1.47, "r²SCAN": 1.13}, "phonon_energy_meV": {"HSE06": 21, "DD-r²SCAN": 22, "HISS": 23, "r²SCAN": 19}, "Huang_Rhys_factor": {"HSE06": 53.0, "DD-r²SCAN": 55.0, "HISS": 54.0, "r²SCAN": 48.0}}], "electron_capture": {"reaction": "W_Hf–Y_Hf(-1) + e⁻ → W_Hf–Y_Hf(-2)", "centre": "repulsive", "energy_released_eV": {"HSE06": 0.79, "DD-r²SCAN": 1.16, "HISS": 1.03, "r²SCAN": 0.36}, "barrier_rests_on_an_extended_curve_in": "HSE06, DD-r²SCAN, HISS and r²SCAN", "barrier_on_the_curves_eV": {"HSE06": 0.07, "DD-r²SCAN": 0.01, "HISS": 0.04}, "Marcus's_barrier_eV": {"HSE06": 0.05, "DD-r²SCAN": 0.01, "HISS": 0.03, "r²SCAN": 0.15}, "absorbed_light_that_frees_the_carrier_eV": {"HSE06": 2.1, "DD-r²SCAN": 2.53, "HISS": 2.43, "r²SCAN": 1.61}, "doubts_on_the_cross_section": "The coupling along the line is very weak, as it is where symmetry forbids it, so other vibrations, or a band just past the edge, may carry the capture.", "direct_multiphonon_cross_section_at_300_K_cm²": {"HSE06": 6.1e-19, "DD-r²SCAN": 4.4e-18, "HISS": 1.2e-18, "r²SCAN": 1.9e-20}, "its_range_among_the_hybrids_in_decades": 0.9, "in_HSE06": {"coupling_eV_per_u½Å": 0.0029, "coupling_taken_at": "W_Hf–Y_Hf(-2)", "Sommerfeld_factor_at_300_K": 0.015, "coefficient_at_300_K_cm³_per_s": 5.3e-12, "cross_section_cm²": {"150 K": 7.4e-20, "450 K": 1.6e-18}, "its_activation_energy_near_300_K_eV": 0.07}}, "hole_capture": {"reaction": "W_Hf–Y_Hf(-2) + h⁺ → W_Hf–Y_Hf(-1)", "centre": "attractive", "energy_released_eV": {"HSE06": 4.83, "DD-r²SCAN": 5.17, "HISS": 5.46, "r²SCAN": 4.11}, "barrier_rests_on_an_extended_curve_in": "HSE06, DD-r²SCAN, HISS and r²SCAN", "barrier_on_the_curves_eV": {"HSE06": "over 2.5", "DD-r²SCAN": "over 2.5", "HISS": "over 2.5", "r²SCAN": "over 2.5"}, "Marcus's_barrier_eV": {"HSE06": 2.35, "DD-r²SCAN": "over 2.5", "HISS": "over 2.5", "r²SCAN": 1.79}, "emitted_light_eV": {"HSE06": 3.52, "DD-r²SCAN": 3.8, "HISS": 4.06, "r²SCAN": 2.86}, "its_width_at_0_K_eV": {"HSE06": 0.45, "DD-r²SCAN": 0.46, "HISS": 0.48, "r²SCAN": 0.44}, "doubts_on_the_cross_section": "In HSE06 the capture releases over three times its relaxation energy, where one vibration gives far too little, and other routes usually take over. An attractive centre often captures much faster through its hydrogen-like states.", "direct_multiphonon_cross_section_at_300_K_cm²": {"HSE06": "under 1e-24", "DD-r²SCAN": "under 1e-24", "HISS": "under 1e-24", "r²SCAN": "under 1e-24"}, "in_HSE06": {"coupling_eV_per_u½Å": 0.019, "coupling_taken_at": "W_Hf–Y_Hf(-2)", "Sommerfeld_factor_at_300_K": 18.0}}, "agreement_between_methods": {"the_level_lies": {"in the gap's upper half": "HSE06, DD-r²SCAN, HISS and r²SCAN"}, "the_lower_barrier_on_the_curves_is": {"the electron's": "HSE06, DD-r²SCAN, HISS and r²SCAN"}, "the_electron's_capture_is": {"not inverted": "HSE06, DD-r²SCAN, HISS and r²SCAN"}, "the_hole's_capture_is": {"inverted": "HSE06, DD-r²SCAN, HISS and r²SCAN"}, "range_of_λ_among_the_hybrids_as_percent_of_its_mean": 8}, "atoms_in_HSE06": {"orbital_that_takes_the_carrier": "By Löwdin's projections at x = 0.5 and one k-point, which can make like atoms differ, it has 65% on W1 (mostly d), and 2% on the half of the atoms that is furthest from the defect.", "bonds_and_near_distances_that_change_most_Å_from_-1_to_-2": ["O10–W1 2.286 → 2.856", "O3–W1 2.061 → 2.172", "Zr1–O10 2.253 → 2.148", "Hf1–O10 2.119 → 2.022", "O10–Zr3 2.114 → 2.020", "O2–W1 2.036 → 2.124"], "columns": "atom | place at x = 0, in Å from the defect's middle | move to x = 1, in Å | moments at x = 0 and 1, in μB | Bader charges likewise", "nearest_atoms": ["Y1 | 1.28 1.19 -0.01 | -0.01 -0.02 -0.01 | 0.01 0.02 | 2.27 2.27", "W1 | -1.28 -1.19 0.01 | 0.20 -0.11 0.17 | 1.53 2.23 | 2.51 2.07", "O1 | -0.79 -2.24 1.68 | -0.04 0.04 0.34 | 0.03 0.07 | -1.32 -1.34", "O2 | -2.21 -2.84 -0.74 | 0.03 -0.02 -0.02 | 0.06 0.07 | -1.34 -1.36", "O3 | -0.34 0.08 -1.30 | -0.02 -0.02 -0.04 | 0.05 0.06 | -1.35 -1.38", "O4 | -2.71 -0.24 1.23 | 0.02 0.02 -0.03 | 0.05 0.04 | -1.35 -1.36", "O5 | 0.40 -2.23 -0.78 | 0.08 -0.04 -0.03 | 0.04 0.07 | -1.34 -1.35", "O6 | -0.16 0.10 1.29 | 0.05 0.03 0.06 | 0.04 0.06 | -1.35 -1.36", "O7 | 0.37 2.96 -0.84 | 0.00 0.01 0.01 | 0.00 0.00 | -1.38 -1.39", "O8 | 3.12 2.23 -0.83 | 0.00 -0.01 0.00 | 0.00 0.00 | -1.38 -1.38", "O9 | 1.89 2.19 1.93 | -0.01 0.00 -0.01 | 0.00 0.00 | -1.37 -1.37", "O10 | -2.89 -0.21 -1.28 | -0.19 0.19 -0.14 | 0.02 0.02 | -1.35 -1.34", "O11 | 2.44 -0.27 -1.34 | 0.00 -0.01 -0.01 | 0.00 0.00 | -1.40 -1.41", "O12 | 2.60 -0.23 1.29 | 0.01 0.00 -0.01 | 0.00 0.00 | -1.39 -1.39", "Zr1 | -1.64 1.16 -2.56 | -0.02 -0.02 0.02 | 0.01 0.02 | 2.74 2.74", "Hf1 | -3.93 1.15 -0.03 | -0.02 0.01 0.00 | 0.01 0.01 | 2.77 2.77", "Zr2 | -1.65 -3.89 2.51 | -0.03 -0.03 0.03 | 0.01 0.05 | 2.74 2.71", "Zr3 | -4.26 -1.20 -2.56 | -0.02 0.02 0.00 | 0.01 0.01 | 2.73 2.73"]}, "curves_in_HSE06": {"columns": "x | Q in u½Å | the cell's energy in eV above its own minimum, of W_Hf–Y_Hf(-1) | of W_Hf–Y_Hf(-2). Brackets mark a point that the curve leaves out, as one charge's electrons are changing their state there or before it, and a dash one that wasn't obtained.", "points": ["-0.94 | -4.34 | 2.669 | (3.551)", "-0.75 | -3.46 | 1.459 | (2.352)", "-0.54 | -2.49 | 0.650 | (1.554)", "-0.33 | -1.51 | 0.206 | (1.120)", "0.00 | 0.00 | 0.000 | (0.904)", "0.25 | 1.16 | 0.088 | 0.594", "0.50 | 2.31 | 0.313 | 0.274", "0.75 | 3.47 | 0.637 | 0.069", "1.00 | 4.63 | 1.031 | 0.000", "1.36 | 6.27 | 1.700 | 0.142", "1.73 | 8.01 | (2.628) | 0.600", "2.12 | 9.79 | – | 1.400", "2.52 | 11.67 | – | 2.600"]}, "host_crystal": {"primitive_cell_Å": ["0.0000 5.0511 0.0000", "-0.0077 0.0000 5.0781", "5.2654 0.0000 -0.0080"], "supercell_matrix": [[-2, 1, -1], [1, -2, -1], [-1, -2, 1]], "nearest_image_Å": 12.5, "means_over_directions_in_r²SCAN": {"optical_permittivity": 4.88, "static_permittivity": 23.6, "mean_longitudinal_optical_phonon_meV": 83}, "masses_of_one_band_and_valley_in_HSE06": {"electron": {"density_of_states": 1.8, "harmonic_mean": 1.8}, "hole": {"density_of_states": 2.5, "harmonic_mean": 1.7}}}, "notes_on_the_results": {"notes_with_values_in_HSE06_unless_they_name_another_method": ["In the search for starts this pair at -2 lay above its separated parts at every Fermi level, so there it isn't bound, and would last only while they can't move.", "In HISS the carrier changes its orbital on the defect between the minima. The curves keep to one orbital, so barriers beyond that change are less sure."]}, "run_times": ["HSE06 relaxation and search for lower electronic states in our DFT code, 3 runs (144 atoms): 41 to 46 s each on one H100.", "HSE06 in our DFT code: both charges' relaxations, the points of both curves, and the searches for lower electronic states (144 atoms): 272 s on one H100.", "HSE06 relaxation of the perfect supercell, and band edges in the primitive cell, in our DFT code (144 atoms): 24 s on one H200.", "HSE06 electron–phonon couplings with the band edges in our DFT code (144 atoms): 101 s on one H100.", "DD-r²SCAN in our DFT code: both charges' relaxations, the points of both curves, and the searches for lower electronic states (144 atoms): 321 s on one H100.", "DD-r²SCAN relaxation of the perfect supercell, and band edges in the primitive cell, in our DFT code (144 atoms): 24 s on one H200.", "HISS in our DFT code: both charges' relaxations, the points of both curves, and the searches for lower electronic states (144 atoms): 402 s on one H100.", "HISS relaxation of the perfect supercell, and band edges in the primitive cell, in our DFT code (144 atoms): 34 s on one H200.", "r²SCAN in our DFT code: both charges' relaxations, the points of both curves, and the searches for lower electronic states (144 atoms): 1,274 s on 32 vCPUs (Intel Xeon 6975P-C).", "r²SCAN relaxation of the perfect supercell, and band edges in the primitive cell, in our DFT code (144 atoms): 17 s on 32 vCPUs (AMD EPYC)."]}